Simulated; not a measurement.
{"formula": "ScNi3", "space_group": "Pm-3m", "property": "orbital make-up of the electronic states", "method": {"name": "r²SCAN, with Löwdin's projections of the states", "program": "our DFT code", "known_error": "In our tests on 61 crystals, our DFT code and VASP agreed within 0.05 eV on a centre and 1 point on a share nine times in ten, but another choice of orbitals often changes a share by 10 to 60% of itself, and typically moves a centre by 0.1 eV, or by 0.3 for an early metal's d and 0.7 for a metal's p."}, "notes": ["Our DFT code projects the states on free atoms' orbitals, made orthogonal by Löwdin's method, and our own script averages over energy, so counts and shares are approximate.", "A shell's centre is the mean energy of the middle 80% of its filled states, over all its element's atoms, and its marks are the means around their 10% and 90% points. Its count includes its share of the bonds, so a formally empty shell has one too.", "Energies are from the Fermi level, and states are counted down to −12 eV, or −17 for Sc 3d. A shell may have gaps between its marks, so its centre is a mean and needn't be a level. Weight in a distant band can pull a mark far out, and the centre too.", "Densities of states are of both spins, and are converged to about 5%, except beside narrow peaks and in dips. Those at the Fermi level are averaged over about 0.1 eV, so beside a steep edge they take in its tail.", "The rest of the states lies in shells that aren't named, such as most elements' outer s, or in no orbital, as between the atoms. Most metals' empty p shells aren't projected on, so their neighbours' counts and shares take in part of that weight.", "The d shell of Sc is wide enough to take in part of the neighbours' states, so its weight in the filled states and at the Fermi level can be too high."], "caution": "The crystal's structure or ground state is in some doubt; see the notes after the results.", "values": {"filled_shells": {"Sc 3d": {"electrons_per_atom": 2.1, "centre_eV": -2.56, "lower_mark_eV": -4.2, "upper_mark_eV": -0.7}, "Ni 3d": {"electrons_per_atom": 8.9, "centre_eV": -1.91, "lower_mark_eV": -3.3, "upper_mark_eV": -0.8}}, "states_at_the_fermi_level_per_eV_per_atom": 0.72, "mean_states_per_eV_per_atom_in_ranges_from_the_fermi_level": {"−1.5 to 0 eV": 1.87, "−0.3 to 0 eV": 0.57, "0 to 0.3 eV": 0.59, "0 to 1.5 eV": 0.35}, "shares_at_the_fermi_level_percent": {"Ni 3d": 84, "Sc 3d": 6, "the rest": 10}, "states_at_the_fermi_level_per_eV_per_atom_of_its_element": {"Sc 3d": 0.17, "Ni 3d": 0.81}}, "structure": {"cell": {"a": 3.673}, "sites": [["Sc", "1a", 0, 0, 0], ["Ni", "3c", 0, 0.5, 0.5]], "relaxed_in": "r²SCAN", "starting_structure": "a calculated one from the Materials Project"}, "ground_state": {"method": "r²SCAN", "program": "our DFT code", "energy_above_hull_meV_per_atom": 38, "magnetic_order": "ferromagnetic"}, "notes_on_the_results": {"notes": ["Within 1.5 eV of the Fermi level the density of states, per eV and atom and averaged over about 0.1 eV, is highest (3.54) at −1.40 eV. It stays above half of that from −2.58 to −0.63 eV, which reaches beyond those 1.5 eV. Within 1.5 eV of the Fermi level it is lowest (0.045) at +0.70 eV.", "The remaining notes are on the crystal's structure and ground state.", "The crystal lies 38 meV per atom above another structure of this formula, one built by analogy with a form of YNi₃, in space group R-3m.", "DFT often gives a metal weak moments that the real one lacks, so this one's may not be real."]}, "run_times": {"this_property": ["Our DFT code, r²SCAN single point with density of states (4 atoms, 10×10×10 k-mesh, 18×18×18 k-mesh for the density of states, spin-polarised): 27 s on 4 vCPUs (AMD EPYC)."]}}